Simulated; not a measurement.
{"formula": "Sr2Cu4GeP3", "space_group": "P-4m2", "property": "orbital make-up of the electronic states", "method": {"name": "r²SCAN, with Löwdin's projections of the states", "program": "our DFT code", "known_error": "In our tests on 61 crystals, our DFT code and VASP agreed within 0.05 eV on a centre and 1 point on a share nine times in ten, but another choice of orbitals often changes a share by 10 to 60% of itself, and typically moves a centre by 0.1 eV, or by 0.3 for an early metal's d and 0.7 for a metal's p."}, "notes": ["Our DFT code projects the states on free atoms' orbitals, made orthogonal by Löwdin's method, and our own script averages over energy, so counts and shares are approximate.", "A shell's centre is the mean energy of the middle 80% of its filled states, over all its element's atoms, and its marks are the means around their 10% and 90% points. Its count includes its share of the bonds, so a formally empty shell has one too.", "Energies are from the Fermi level, and states are counted down to −12 eV, or −17 for Ge 4s, Ge 4p and P 3p. A shell may have gaps between its marks, so its centre is a mean and needn't be a level. Weight in a distant band can pull a mark far out, and the centre too.", "Densities of states are of both spins, and are converged to about 5%, except beside narrow peaks and in dips. Those at the Fermi level are averaged over about 0.1 eV, so beside a steep edge they take in its tail.", "The rest of the states lies in shells that aren't named, such as most elements' outer s, or in no orbital, as between the atoms. Most metals' empty p shells aren't projected on, so their neighbours' counts and shares take in part of that weight.", "The empty d shell of Sr is projected on for the shares, and not for the counts.", "The d shell of Sr is wide enough to take in part of the neighbours' states, so its weight at the Fermi level can be too high."], "values": {"filled_shells": {"Cu 3d": {"electrons_per_atom": 9.7, "centre_eV": -3.26, "lower_mark_eV": -4.5, "upper_mark_eV": -1.9}, "Ge 4s": {"electrons_per_atom": 1.7, "centre_eV": -8.25, "lower_mark_eV": -11.3, "upper_mark_eV": -1.9}, "Ge 4p": {"electrons_per_atom": 3.1, "centre_eV": -3.39, "lower_mark_eV": null, "upper_mark_eV": -0.7}, "P 3p": {"electrons_per_atom": 4.3, "centre_eV": -3.43, "lower_mark_eV": -5.7, "upper_mark_eV": -0.7}}, "states_at_the_fermi_level_per_eV_per_atom": 0.33, "mean_states_per_eV_per_atom_in_ranges_from_the_fermi_level": {"−1.5 to 0 eV": 0.48, "−0.3 to 0 eV": 0.35, "0 to 0.3 eV": 0.2, "0 to 1.5 eV": 0.16}, "shares_at_the_fermi_level_percent": {"P 3p": 40, "Cu 3d": 24, "Ge 4p": 15, "Sr 4d": 11, "Ge 4s": 1, "the rest": 8}, "states_at_the_fermi_level_per_eV_per_atom_of_its_element": {"Sr 4d": 0.18, "Cu 3d": 0.2, "Ge 4s": 0.033, "Ge 4p": 0.5, "P 3p": 0.44}}, "structure": {"cell": {"a": 4.132, "c": 10.004}, "sites": [["Sr", "2g", 0, 0.5, 0.2417], ["Cu", "1a", 0, 0, 0], ["Cu", "1b", 0.5, 0.5, 0], ["Cu", "2g", 0, 0.5, 0.6338], ["Ge", "1c", 0.5, 0.5, 0.5], ["P", "1d", 0, 0, 0.5], ["P", "2g", 0, 0.5, 0.8711]], "relaxed_in": "r²SCAN", "starting_structure": "a calculated one from the Alexandria database"}, "ground_state": {"method": "r²SCAN", "program": "our DFT code", "energy_above_hull_meV_per_atom": 31, "magnetic_order": "none"}, "notes_on_the_results": {"notes": ["Part of Ge 4p lies far down, among the s bands, which pull its lower mark down to −7.8 eV, so that isn't given as a value.", "Within 1.5 eV of the Fermi level the density of states, per eV and atom and averaged over about 0.1 eV, is highest (0.62) at −1.15 eV. Within 1.5 eV of the Fermi level it is lowest (0.090) at +1.10 eV."]}, "run_times": {"this_property": ["Our DFT code, r²SCAN single point with density of states, 2 runs (10 atoms, 324 k-points, 1,792-point k-mesh for the density of states): 28 to 29 s each on 16 vCPUs (AMD EPYC).", "Of these, the runs added for the analysis of the shells (methods run: r²SCAN) used 7.7 vCPU-minutes.", "Of these, the runs added for the analysis of the Fermi level (methods run: r²SCAN) used 7.5 vCPU-minutes.", "A calculation may also rest on runs that weren't added for it."]}}